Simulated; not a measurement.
{"formula": "BaAu2BiSb", "space_group": "P4/nmm", "property": "Mössbauer parameters", "of": {"nucleus": "121Sb"}, "method": {"name": "r²SCAN+rVV10", "program": "dft", "known_error": "In our tests its isomer shifts missed 16 measured ones by 0.5 mm/s on average, and its quadrupole couplings missed 83 measured ones of various elements, three of them Sb's, by 10% in the median."}, "notes": ["The parameters are for atoms at rest. Velocities are for the γ ray of 37.13 keV. The coupling is eQVzz, for the ground level's tabulated quadrupole moment Q of −543 mb (Stone, IAEA, INDC(NDS)-0833, 2021).", "The isomer shift is against InSb, from the density at the nucleus by a straight line that is fitted to the measured shifts of 16 sites. In our tests that line put InSb itself at +0.47 mm/s, and not at zero. How well it ranks similar crystals hasn't been tested.", "Spin–orbit coupling is left out, which can move the gradients at and beside Au, Bi and Sb. In our tests it moved some heavy elements' by next to nothing, and Bi's in Bi₂Se₃ by over half."], "caution": "The crystal's structure or ground state is in some doubt; see the notes after the results.", "values": {"sites": {"Sb": {"isomer_shift_mm_per_s": 0.52, "quadrupole_coupling_mm_per_s": -1.04, "Vzz_1e21_V_per_m2": 2.37, "asymmetry": 0, "Vzz_axis": "along c (towards a neighbouring Au)"}}}, "structure": {"origin_choice": 2, "cell": {"a": 4.908, "c": 11.358}, "sites": [["Ba", "2c", 0.25, 0.25, 0.2299], ["Au", "2a", 0.75, 0.25, 0], ["Au", "2c", 0.25, 0.25, 0.644], ["Bi", "2b", 0.75, 0.25, 0.5], ["Sb", "2c", 0.25, 0.25, 0.8785]], "relaxed_in": "r²SCAN+rVV10", "starting_structure": "a calculated one from the Open Quantum Materials Database"}, "ground_state": {"method": "r²SCAN+rVV10", "program": "dft", "energy_above_hull_meV_per_atom": 5, "magnetic_order": "none"}, "notes_on_the_results": {"notes": ["By Löwdin's projections, Sb's valence shell holds 1.64 s and 3.73 p electrons, of which the p orbital along the axis of Vzz holds 1.22 electrons, and the two across it 1.25 each on average. These counts move charge from anions to cations, so they compare only between sites with like neighbours, and to about 0.03 electron. In our tests an imbalance of under 0.2 electron followed the gradient poorly. In a few test crystals an s electron was worth about −19 mm/s of shift, and a p electron +1.", "The remaining notes are on the crystal's structure and ground state.", "The crystal lies 5 meV per atom above another structure of this formula, one from OQMD in space group P2_1/m."]}, "run_times": {"this_property": ["r²SCAN+rVV10 single point with electric field gradients, 2 runs (10 atoms): 11 s (1,440 k-points) and 14 s (648 k-points) on 16 vCPUs (AMD EPYC).", "r²SCAN+rVV10 single point (10 atoms, 294 k-points): 40 s on 4 vCPUs (AMD EPYC).", "Together these used 9.3 vCPU-minutes."]}}